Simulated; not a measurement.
{"formula": "ScCrC2", "space_group": "P6_3/mmc", "property": "surface energy and work function", "of": {"face": "(0 0 0 1)", "terminations": ["C, with Cr at 0.76 Å beneath it as cut", "Sc, with C at 1.49 Å beneath it as cut"]}, "method": {"name": "r²SCAN on a slab", "program": "dft", "known_error": "In our r²SCAN tests on four faces of Fe and Ni, work functions were 0.25 to 1.0 eV too low, and Fe's mean surface energy matched measurement; other magnets' are untested."}, "notes": ["The slab was started in the crystal's magnetic order, and no other was tried at the face.", "The surface stress is rough: in our test on one face of a metal, it went from 0.8 to 1.9 N/m with the mesh and the thickness.", "The moments are sizes, for each element's outermost atoms, however deep those lie. Each is within a sphere whose radius is about 0.4 of its atom's shortest bond, so a change in that bond at the face changes the value by that alone.", "The cut breaks 32.5 Sc–C (2.40 to 2.41 Å) and 32.5 Sc–Cr (2.93 to 2.94 Å) bonds per nm², for the two new faces together.", "The slab's two sides differ, so its energy and stress are their means, and any pair of numbers is in the order of the terminations.", "The slab is bare and stoichiometric. A learned potential (PET-OMat) chose its cut and starting positions, from which r²SCAN relaxed it, with its middle held. A reconstruction may have been missed, and no other thickness was tried.", "The remaining notes are on the crystal's structure and ground state.", "r²SCAN puts the magnetic metals Cr, Fe and Co too low in energy beside many of their compounds, so one that has been made can seem unstable, most of all where that element is among its competing phases.", "r²SCAN can give a metal moments that are too large, or that the real one lacks, and can choose the wrong order."], "structure": {"cell": {"a": 3.266, "c": 9.005}, "sites": [["Sc", "2a", 0, 0, 0], ["Cr", "2c", "1/3", "2/3", 0.25], ["C", "4f", "1/3", "2/3", 0.6652]], "relaxed_in": "r²SCAN", "starting_structure": "a calculated one from the Materials Project", "slab": {"atoms": 32, "thickness_A": 18.0, "surface_cell": {"a": 3.27, "b": 5.65, "gamma": 90.0}}}, "values": {"mean_surface_energy_J_per_m2": 2.86, "work_function_eV": [5.64, 3.73], "mean_tensile_surface_stress_averaged_over_directions_N_per_m": 2.1, "outer_atoms_move_out_from_slab_middle_A": [{"C": -0.13}, {"Sc": -0.06}], "moment_within_spheres_of_topmost_atoms_μB": [{"Cr": 0.92}, {"Cr": 1.15}], "their_moment_within_spheres_in_the_crystal_μB": [{"Cr": 1.2}, {"Cr": 1.2}]}, "ground_state": {"method": "r²SCAN", "program": "dft", "energy_above_hull_meV_per_atom": 1, "magnetic_order": "antiferromagnetic"}, "notes_on_the_results": {"notes": ["Another cut of this face gives 2.61 J/m²."]}, "run_times": {"this_property": ["The learned potential PET-OMat, first guess at the structure, which DFT may not use (16 atoms): 10 s on 4 vCPUs (AMD EPYC).", "The learned potential PET-OMat, screening and relaxations of candidate slabs, 4 runs: from 97 s (at most 96 atoms, 1 face) to 3.0 min (at most 169 atoms, 4 faces) on 16 vCPUs (AMD EPYC), summing to 9.1 min.", "r²SCAN relaxation in a fixed cell, 3 runs (spin-polarised, cell with vacuum): from 48 s (32 atoms, 48 k-points, 5 steps) to 7.9 min (48 atoms, 48 k-points, 9 steps) on 16 vCPUs, summing to 10 min.", "r²SCAN relaxation in a fixed cell (64 atoms, 48 k-points, spin-polarised, cell with vacuum, 7 steps): 16 s on one H100 GPU.", "r²SCAN single point, 5 runs (spin-polarised): from 39 s (16 atoms, 1,428 k-points) to 4.5 min (64 atoms, 85 k-points, cell with vacuum) on 16 vCPUs, summing to 14 min.", "r²SCAN single point, 3 runs (spin-polarised): from 72 s (16 atoms, 1,360 k-points) to 11 min (32 atoms, 102 k-points, cell with vacuum) on 4 vCPUs (AMD EPYC), summing to 19 min.", "Together these used 10 vCPU-hours and 16 s of an H100.", "These runs were for 4 cuts of its faces together."]}}